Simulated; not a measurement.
{"material": "amorphous Si₇₁N₂₃C₆ at 2.488 g/cm³", "family": "covalent amorphous films", "design": {"base": "Si", "second": "N", "second_percent": 23, "third": "C", "third_percent": 6, "fourth": null, "fourth_percent": 0, "packing": 97}, "nominal_atomic_percent": {"C": 6.0, "N": 23.0, "Si": 71.0}, "method": "One cell of this glass, which learned potentials quenched from the melt and DFT then relaxed. One cell's values scatter about the glass's. Springs hindered gas molecules from forming while it was hot, and where there is Si they also hinder any O from bonding to C or H. The density is an input. So fast a quench leaves far more dangling bonds than a real film has, and the composition may really crystallise or unmix. VASP then calculated the cells in r²SCAN+rVV10 at one k-point, without spin. A cell counts as relaxed if no force is over 0.15 eV/Å. A learned potential proposes how the ions follow a strain or a field, and directions in which it slides are pinned. That can leave one cell's modulus a fifth too high. The moduli are Voigt's averages, an upper bound. Neighbours are counted within 0.4 Å of the sum of their covalent radii but not across four-membered rings, and their means are over the atoms other than hydrogen. The mean bond length averages each kind of bond's median, and leaves out bonds to hydrogen. The formation energy is from the elements' crystals and molecules, whose runs had their own cutoff and k-meshes, with no correction. The electrons' responses are plain r²SCAN's. The spectrum is of independent electrons on a finer mesh, with the empty bands raised by HSE06's shift. The index is at 633 nm, from ε∞ in a finite field, with that spectrum's dispersion. A defect's absorption can pull a cell's index below √ε∞.", "check_against_measurements": {"summary": "Against measurements on deposited films, at their measured densities, this method's mean error, and its root-mean-square error in a change, were: Young's modulus 15% high and 31% (9 cases, and 4 with no value); index 31% high and 76% (10 cases, and 7 with no value); dielectric constant κ 4% low and 23% (13 cases, and 1 with no value). Over amorphous materials of all sorts, they were 1% high and 2% for 50 bond lengths, and 1% high and 13% for 53 coordination numbers. The index did no better than predicting no change. No formation energy or thermal conductivity was compared.", "properties": {"Young's modulus": {"bar": "missed, with an error in a change of 31%, against a bar of 22% and 143% for predicting no change", "least_change_taken_as_resolved": "37%"}, "dielectric constant κ": {"bar": "missed, with an error in a change of 23%, against a bar of 15% and 40% for predicting no change", "least_change_taken_as_resolved": "27%"}, "mean bond length": {"bar": "missed, with an error in a change of 2.7% among films, against a bar of 2% and 22% for predicting no change", "least_change_taken_as_resolved": "4%"}, "mean coordination number": {"bar": "missed, with an error in a change of 13% (15% among films), against a bar of 10% and 69% for predicting no change", "least_change_taken_as_resolved": "17%"}}, "failed": {"refractive index": "an error in a change of 76%, against a bar of 3.5% and 18% for predicting no change"}}, "atoms_in_the_cell": {"C": 6, "N": 22, "Si": 69}, "density_g_per_cm3": 2.488, "youngs_modulus_gpa": 141.248, "mean_coordination": 3.608, "mean_bond_length_angstrom": 2.092, "formation_energy_ev_per_atom": -0.163, "pressure_gpa": -4.6, "static_dielectric_constant": 17.599, "refractive_index": 3.777, "bulk_modulus_gpa": 78.0, "shear_modulus_gpa": 58.943, "electronic_dielectric_constant": 13.025, "hse06_gap_between_levels_at_gamma_ev": 1.084, "failures": [], "structure_from_the_learned_potential": {"cubic_cell_side_angstrom": 11.566, "positions_angstrom": {"C": [[10.649, 4.856, 10.186], [9.106, 1.932, 3.781], [2.038, 6.924, 6.94], [10.502, 7.002, 7.931], [7.135, 6.55, 7.561], [2.376, 2.692, 7.998]], "N": [[8.836, 8.957, 6.502], [10.211, 3.129, 1.128], [9.523, 0.401, 9.661], [10.628, 9.765, 8.849], [10.827, 0.647, 7.253], [9.122, 6.449, 5.438], [6.194, 6.972, 0.304], [1.468, 3.762, 5.206], [1.832, 0.194, 6.517], [11.499, 5.691, 1.199], [8.781, 4.684, 7.949], [7.248, 8.277, 4.052], [11.279, 7.643, 10.757], [1.066, 0.156, 9.332], [8.446, 8.136, 1.5], [1.362, 1.558, 0.887], [11.491, 9.61, 6.197], [3.695, 0.142, 8.69], [10.134, 8.511, 3.875], [8.496, 7.103, 10.219], [11.534, 0.232, 4.472], [8.664, 5.453, 0.876]], "Si": [[10.049, 8.659, 2.096], [8.916, 10.281, 9.893], [5.834, 7.205, 4.397], [2.22, 0.811, 8.108], [1.78, 7.186, 5.087], [10.973, 11.557, 8.834], [1.195, 10.837, 3.516], [3.003, 7.432, 1.679], [0.777, 5.137, 4.325], [5.413, 9.435, 6.845], [0.201, 11.344, 6.105], [4.17, 9.868, 10.918], [9.724, 3.622, 8.926], [3.664, 8.131, 3.878], [8.775, 8.096, 4.925], [6.259, 4.992, 3.783], [2.824, 3.457, 9.744], [9.87, 5.234, 4.401], [5.483, 0.729, 4.055], [0.183, 8.882, 4.59], [3.268, 5.09, 1.319], [7.576, 0.626, 6.94], [2.963, 1.964, 0.17], [4.354, 0.546, 10.301], [2.983, 2.928, 4.831], [2.257, 8.234, 8.344], [3.956, 9.946, 8.574], [0.855, 11.449, 1.115], [10.399, 8.845, 7.315], [1.695, 10.576, 10.665], [10.159, 6.671, 9.785], [5.19, 8.252, 0.997], [4.774, 1.908, 2.019], [7.136, 8.93, 2.387], [1.004, 3.608, 6.9], [7.004, 4.681, 7.803], [10.592, 2.418, 7.055], [2.76, 0.346, 5.018], [7.876, 0.597, 4.323], [8.948, 6.223, 7.144], [0.204, 2.552, 1.793], [6.377, 1.884, 10.373], [7.632, 9.787, 7.541], [10.639, 1.033, 3.27], [9.207, 3.125, 5.248], [1.09, 5.095, 9.822], [7.11, 7.475, 9.142], [5.565, 7.101, 6.694], [5.424, 6.319, 10.413], [5.64, 1.817, 6.208], [5.433, 4.008, 9.638], [6.914, 1.564, 1.091], [0.428, 8.871, 9.763], [8.392, 1.621, 9.096], [3.884, 3.312, 6.996], [8.726, 2.769, 2.108], [4.29, 3.931, 3.06], [7.969, 6.944, 0.332], [6.93, 3.687, 5.668], [3.623, 5.892, 7.458], [0.221, 7.386, 0.889], [0.609, 5.908, 7.645], [10.218, 4.74, 0.443], [4.465, 10.286, 4.832], [10.118, 10.974, 1.515], [1.12, 4.71, 2.058], [8.288, 4.947, 2.557], [3.139, 6.532, 9.779], [7.819, 11.169, 2.127]]}}, "structure_relaxed_by_dft": {"cubic_cell_side_angstrom": 11.566, "positions_angstrom": {"C": [[10.625, 4.847, 10.17], [9.118, 1.935, 3.788], [2.019, 6.915, 6.936], [10.487, 7.003, 7.925], [7.12, 6.576, 7.556], [2.353, 2.715, 8.015]], "N": [[8.838, 8.958, 6.498], [10.228, 3.124, 1.145], [9.521, 0.391, 9.672], [10.619, 9.759, 8.865], [10.8, 0.636, 7.244], [9.131, 6.46, 5.42], [6.196, 6.94, 0.335], [1.506, 3.776, 5.215], [1.833, 0.206, 6.525], [11.55, 5.663, 1.145], [8.75, 4.706, 7.956], [7.246, 8.274, 4.027], [11.287, 7.636, 10.731], [1.057, 0.154, 9.33], [8.464, 8.129, 1.505], [1.343, 1.556, 0.873], [11.493, 9.599, 6.188], [3.683, 0.147, 8.715], [10.139, 8.522, 3.874], [8.48, 7.111, 10.225], [11.547, 0.223, 4.483], [8.697, 5.458, 0.894]], "Si": [[10.071, 8.656, 2.095], [8.952, 10.292, 9.969], [5.843, 7.193, 4.395], [2.212, 0.827, 8.117], [1.779, 7.185, 5.084], [10.968, 11.552, 8.826], [1.214, 10.84, 3.51], [3.015, 7.394, 1.687], [0.807, 5.135, 4.312], [5.395, 9.472, 6.824], [0.203, 11.341, 6.112], [4.232, 9.854, 10.883], [9.698, 3.636, 8.925], [3.665, 8.099, 3.884], [8.777, 8.104, 4.912], [6.275, 4.995, 3.771], [2.725, 3.442, 9.79], [9.898, 5.246, 4.392], [5.464, 0.738, 4.095], [0.185, 8.882, 4.578], [3.329, 5.051, 1.283], [7.574, 0.629, 6.939], [2.949, 1.97, 0.182], [4.326, 0.549, 10.346], [3.028, 2.947, 4.867], [2.258, 8.251, 8.318], [3.962, 9.949, 8.56], [0.866, 11.442, 1.1], [10.407, 8.833, 7.315], [1.714, 10.562, 10.661], [10.138, 6.668, 9.774], [5.186, 8.253, 0.998], [4.791, 1.911, 2.06], [7.154, 8.946, 2.367], [0.977, 3.584, 6.888], [6.981, 4.701, 7.788], [10.586, 2.403, 7.059], [2.762, 0.378, 5.016], [7.852, 0.597, 4.261], [8.934, 6.237, 7.126], [0.224, 2.567, 1.818], [6.359, 1.873, 10.365], [7.611, 9.767, 7.53], [10.66, 1.039, 3.291], [9.204, 3.15, 5.249], [1.032, 5.084, 9.81], [7.095, 7.488, 9.15], [5.546, 7.142, 6.686], [5.406, 6.3, 10.443], [5.619, 1.824, 6.239], [5.408, 3.996, 9.584], [6.922, 1.584, 1.086], [0.447, 8.867, 9.74], [8.387, 1.628, 9.123], [3.909, 3.315, 7.063], [8.732, 2.776, 2.111], [4.302, 3.932, 3.08], [7.976, 6.929, 0.348], [6.919, 3.682, 5.659], [3.621, 5.894, 7.459], [0.233, 7.364, 0.865], [0.571, 5.898, 7.641], [10.233, 4.724, 0.432], [4.428, 10.281, 4.81], [10.138, 10.967, 1.564], [1.167, 4.703, 2.058], [8.319, 4.951, 2.57], [3.103, 6.531, 9.781], [7.835, 11.173, 2.061]]}}, "run_times": ["melt and quenches on learned NEPs in LAMMPS, and an anneal on PET-MAD-S 1.6, 6 runs (97 to 103 atoms): 2,375 to 4,471 s each on 4 vCPUs (AMD EPYC, Intel Xeon).", "r²SCAN+rVV10 relaxation in VASP, 6 runs (97 to 103 atoms): 594 to 1,537 s each on 16 vCPUs (AMD EPYC, Intel Xeon).", "r²SCAN response to a field in VASP, 4 runs (97 to 103 atoms): 884 to 2,926 s each on 16 vCPUs (AMD EPYC, Intel Xeon).", "r²SCAN+rVV10 force constants in VASP, 4 runs (97 to 103 atoms): 679 to 870 s each on 16 vCPUs (AMD EPYC, Intel Xeon).", "r²SCAN+rVV10 elastic constants in VASP, 6 runs (97 to 103 atoms): 878 to 1,336 s each on 16 vCPUs (AMD EPYC, Intel Xeon).", "HSE06 levels in VASP, 4 runs (97 to 103 atoms): 110 to 133 s each on 16 vCPUs (AMD EPYC, Intel Xeon).", "r²SCAN optical spectrum in VASP, 4 runs (97 to 103 atoms): 498 to 613 s each on 16 vCPUs (AMD EPYC)."]}